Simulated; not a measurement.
{"pair": "O–Mo", "atomic_numbers": [8, 42], "series": ["Short-range repulsion between O and another atom", "Short-range repulsion between Mo and another atom"], "about": "The energy of two neutral atoms as they're pushed together, over that of the separate atoms in the same method. It sets how an ion scatters and slows in plasma etching, sputtering and implantation. Each value is that of the lowest electronic state found with the nuclei at rest. A real collision can be too fast to stay in that state, and can eject electrons, and in a solid the neighbours change the last few eV.", "method": "All-electron calculations in PySCF, spin-unrestricted, with scalar relativity (spin-free X2C), Gaussian nuclei, density fitting and no spin–orbit coupling. The basis is Dyall's uncontracted all-electron triple-zeta one, to which we added even-tempered diffuse functions, and d and f functions in its gaps. It has no counterpoise correction. Of the functionals, r²SCAN is the main one, and only ωB97M-V has a term for dispersion.", "search": "At each distance r²SCAN searched the spins and the numbers of filled σ, π, δ and φ orbitals, in the like double-zeta basis, with real orbitals and the symmetry C2v. It moved one electron at a time, tried the neighbouring distances' configurations and orbitals, and tried opposite spins on the two atoms. The other methods ranked up to twelve of its configurations within 2 eV of its lowest, in that basis. Its own lowest few and each of theirs were then run in the triple-zeta basis, where each method gives its lowest. They all start from r²SCAN's orbitals, so they can miss a state that it puts higher or lacks, as where Hartree–Fock would part the two spins further, or slide into another of the same symmetry. No solution's stability was tested, so one may be a saddle point, and too high. For each free atom, up to eight within 2 eV were run in every method. A d-block atom was also run from every high-spin filling of its s and d orbitals, and of their hybrids. Under about 100 eV, Hartree–Fock then made a like search of its own for the pair, and gives the lower of its two results. MP2 and CCSD(T) weren't run on that search's states.", "correlated_methods": "CCSD(T) is unrestricted MP2 in the triple-zeta basis, plus the difference between CCSD(T) and MP2 in the double-zeta one, without its highest empty orbitals. For the pair it's the lowest over the configurations that are lowest in r²SCAN, ωB97M-V or MP2. A run with an amplitude over 0.6 has broken down, and isn't counted, for the pair or for an atom. CCSD(T) also needs the same Hartree–Fock determinant in both bases. So under 100 eV it isn't given where a jump in the difference between their MP2 correlation energies suggests otherwise, as at about 0.2% of points. MP2 and CCSD(T) correlate the outer 30 of the 50 electrons, and are given only at distances where a gap still lies between those and the rest. In MP2 tests of four heavy pairs that freeze shallow shells, that raised the repulsion by up to 4% at 20 to 110 eV, and by up to 16% at a few eV.", "formulas": "ZBL, Kr–C and Molière aren't calculations of this pair. They're the general screened Coulomb formulas that simulators of sputtering and implantation use, with the last two on Firsov's screening length, as in SDTrimSP's manual (Mutzke et al., report IPP 2019-02).", "numerical_checks": "A sample of 89 pairs was searched again, about twice as widely. Atoms with open d shells are the hardest to search, and there is one such atom in 39 of those pairs, and two in 14. Of the sample's 1845 distances, the second search was over 0.05 eV lower at 5 (at worst by 0.08 eV, for Mg–La at 2.2 Å, or 4% of its energy of 2.11 eV), and the first at 4 (at worst by 0.12 eV, for Br–Zr at 2 Å, or 7.1% of its energy of -1.67 eV). At 24 test geometries of 12 pairs, a much finer grid, exact integrals on the same density, and dropping fewer nearly dependent functions each moved r²SCAN's repulsion by at most 0.004 eV, and at most 0.7%.", "lab_check": "This sort of pair hasn't been checked against measurements, which we have only for pairs of noble gases. Pairs of noble gases missed our check against 26 curves of 14 pairs, which were fitted to the scattering of fast beams between 1954 and 1974, and mostly come from one review (Leonas, Sov. Phys. Usp. 15, 266 (1973)). At the middles of those curves, from 0.4 to 78 eV, r²SCAN's closest approach is off by a mean 5.4% (the mark was 5%, the signed mean is +3.7% and the worst 13%), CCSD(T)'s by 5.4% and the ZBL formula's by 9.7%. In its changes between pairs, of a mean 0.61 Å, r²SCAN is off by 21% (the mark was a third), with the right sign in 219 of the 222 over 0.1 Å.", "free_atoms_in_r²SCAN": {"O": {"spin": 2, "highest_filled_level_eV": -7.9}, "Mo": {"spin": 6, "highest_filled_level_eV": -4.82}}, "energies_eV": [{"distance_Å": 0.15, "r²SCAN": 11010.3, "LDA": 10998.5, "PBE0": 11007.6, "ωB97M-V": 11009.6, "Hartree–Fock": 11014.5, "ZBL": 11171.2, "Kr–C": 11068.0, "Molière": 10621.1}, {"distance_Å": 0.2, "r²SCAN": 6470.2, "LDA": 6458.1, "PBE0": 6469.0, "ωB97M-V": 6470.7, "Hartree–Fock": 6482.0, "ZBL": 6416.7, "Kr–C": 6390.9, "Molière": 6182.8}, {"distance_Å": 0.25, "r²SCAN": 4068.5, "LDA": 4058.4, "PBE0": 4067.4, "ωB97M-V": 4068.7, "Hartree–Fock": 4078.1, "ZBL": 4003.1, "Kr–C": 4025.3, "Molière": 3961.3}, {"distance_Å": 0.3, "r²SCAN": 2659.0, "LDA": 2650.5, "PBE0": 2657.9, "ωB97M-V": 2658.8, "Hartree–Fock": 2666.3, "MP2": 2659.8, "CCSD(T)": 2660.7, "ZBL": 2640.0, "Kr–C": 2681.9, "Molière": 2708.3}, {"distance_Å": 0.35, "r²SCAN": 1804.6, "LDA": 1796.9, "PBE0": 1803.6, "ωB97M-V": 1804.3, "Hartree–Fock": 1810.8, "MP2": 1804.5, "CCSD(T)": 1805.3, "ZBL": 1814.0, "Kr–C": 1859.0, "Molière": 1938.5}, {"distance_Å": 0.4, "r²SCAN": 1270.2, "LDA": 1263.1, "PBE0": 1269.4, "ωB97M-V": 1270.0, "Hartree–Fock": 1275.9, "MP2": 1269.9, "CCSD(T)": 1270.7, "ZBL": 1287.1, "Kr–C": 1327.7, "Molière": 1434.3}, {"distance_Å": 0.45, "r²SCAN": 922.9, "LDA": 916.4, "PBE0": 922.2, "ωB97M-V": 922.8, "Hartree–Fock": 928.5, "MP2": 922.7, "CCSD(T)": 923.5, "ZBL": 937.2, "Kr–C": 970.9, "Molière": 1087.4}, {"distance_Å": 0.5, "r²SCAN": 686.0, "LDA": 680.0, "PBE0": 685.3, "ωB97M-V": 685.9, "Hartree–Fock": 691.5, "MP2": 685.7, "CCSD(T)": 686.5, "ZBL": 697.1, "Kr–C": 724.0, "Molière": 839.6}, {"distance_Å": 0.6, "r²SCAN": 386.2, "LDA": 381.1, "PBE0": 385.6, "ωB97M-V": 386.0, "Hartree–Fock": 391.6, "MP2": 385.5, "CCSD(T)": 386.4, "ZBL": 405.8, "Kr–C": 422.1, "Molière": 520.4}, {"distance_Å": 0.7, "r²SCAN": 213.7, "LDA": 209.6, "PBE0": 213.1, "ωB97M-V": 213.2, "Hartree–Fock": 218.0, "MP2": 212.8, "CCSD(T)": 213.7, "ZBL": 248.7, "Kr–C": 258.6, "Molière": 334.2}, {"distance_Å": 0.8, "r²SCAN": 117.4, "LDA": 114.0, "PBE0": 117.0, "ωB97M-V": 116.9, "Hartree–Fock": 120.7, "MP2": 116.6, "CCSD(T)": 117.4, "ZBL": 158.4, "Kr–C": 164.6, "Molière": 219.7}, {"distance_Å": 0.9, "r²SCAN": 64.27, "LDA": 61.41, "PBE0": 63.88, "ωB97M-V": 63.86, "Hartree–Fock": 67.55, "MP2": 63.81, "CCSD(T)": 64.26, "ZBL": 104.0, "Kr–C": 108.0, "Molière": 147.0}, {"distance_Å": 1.0, "r²SCAN": 34.56, "LDA": 31.86, "PBE0": 34.21, "ωB97M-V": 34.11, "Hartree–Fock": 38.03, "MP2": 34.12, "CCSD(T)": 34.56, "ZBL": 69.86, "Kr–C": 72.47, "Molière": 99.6}, {"distance_Å": 1.1, "r²SCAN": 17.4, "LDA": 14.78, "PBE0": 17.11, "ωB97M-V": 16.95, "Hartree–Fock": 21.18, "MP2": 16.94, "CCSD(T)": 17.4, "ZBL": 47.88, "Kr–C": 49.55, "Molière": 68.19}, {"distance_Å": 1.2, "r²SCAN": 7.193, "LDA": 4.613, "PBE0": 6.984, "ωB97M-V": 6.777, "Hartree–Fock": 11.32, "MP2": 6.681, "CCSD(T)": 7.183, "ZBL": 33.39, "Kr–C": 34.36, "Molière": 47.08}, {"distance_Å": 1.3, "r²SCAN": 1.112, "LDA": -1.445, "PBE0": 1.001, "ωB97M-V": 0.749, "Hartree–Fock": 5.542, "MP2": 0.382, "CCSD(T)": 0.902, "ZBL": 23.64, "Kr–C": 24.11, "Molière": 32.73}, {"distance_Å": 1.4, "r²SCAN": -2.347, "LDA": -4.856, "PBE0": -2.355, "ωB97M-V": -2.68, "Hartree–Fock": 2.034, "MP2": -3.203, "CCSD(T)": -2.681, "ZBL": 16.98, "Kr–C": 17.07, "Molière": 22.89}, {"distance_Å": 1.5, "r²SCAN": -4.157, "LDA": -6.53, "PBE0": -3.997, "ωB97M-V": -4.307, "Hartree–Fock": 0.092, "MP2": -4.786, "CCSD(T)": -4.217, "ZBL": 12.35, "Kr–C": 12.18, "Molière": 16.1}], "closest_approach": {"about": "The turning point of a head-on collision with that energy in the centre-of-mass frame, by interpolating each method's energies.", "values": [{"energy_eV": 1, "distance_Å": {"r²SCAN": 1.303, "LDA": 1.253, "PBE0": 1.3, "ωB97M-V": 1.294, "Hartree–Fock": 1.435, "MP2": 1.287, "CCSD(T)": 1.298, "ZBL": 2.436, "Kr–C": 2.286, "Molière": 2.326}, "formulas'_errors_in_%_of_r²SCAN's_distance": {"ZBL": 87.1, "Kr–C": 75.5, "Molière": 78.6}, "of_the_methods_but_Hartree–Fock": {"spread_in_%_of_r²SCAN's_distance": 3.8, "against_ZBL": "all stop the atoms closer together"}}, {"energy_eV": 3, "distance_Å": {"r²SCAN": 1.263, "LDA": 1.222, "PBE0": 1.26, "ωB97M-V": 1.256, "Hartree–Fock": 1.369, "MP2": 1.252, "CCSD(T)": 1.26, "ZBL": 1.994, "Kr–C": 1.933, "Molière": 1.993}, "formulas'_errors_in_%_of_r²SCAN's_distance": {"ZBL": 57.9, "Kr–C": 53.1, "Molière": 57.8}, "of_the_methods_but_Hartree–Fock": {"spread_in_%_of_r²SCAN's_distance": 3.2, "against_ZBL": "all stop the atoms closer together"}}, {"energy_eV": 10, "distance_Å": {"r²SCAN": 1.167, "LDA": 1.141, "PBE0": 1.164, "ωB97M-V": 1.162, "Hartree–Fock": 1.219, "MP2": 1.162, "CCSD(T)": 1.167, "ZBL": 1.568, "Kr–C": 1.559, "Molière": 1.637}, "formulas'_errors_in_%_of_r²SCAN's_distance": {"ZBL": 34.4, "Kr–C": 33.6, "Molière": 40.3}, "of_the_methods_but_Hartree–Fock": {"spread_in_%_of_r²SCAN's_distance": 2.3, "against_ZBL": "all stop the atoms closer together"}}, {"energy_eV": 30, "distance_Å": {"r²SCAN": 1.022, "LDA": 1.009, "PBE0": 1.02, "ωB97M-V": 1.02, "Hartree–Fock": 1.041, "MP2": 1.02, "CCSD(T)": 1.022, "ZBL": 1.231, "Kr–C": 1.238, "Molière": 1.324}, "formulas'_errors_in_%_of_r²SCAN's_distance": {"ZBL": 20.4, "Kr–C": 21.2, "Molière": 29.6}, "of_the_methods_but_Hartree–Fock": {"spread_in_%_of_r²SCAN's_distance": 1.3, "against_ZBL": "all stop the atoms closer together"}}, {"energy_eV": 100, "distance_Å": {"r²SCAN": 0.827, "LDA": 0.821, "PBE0": 0.826, "ωB97M-V": 0.826, "Hartree–Fock": 0.832, "MP2": 0.826, "CCSD(T)": 0.827, "ZBL": 0.91, "Kr–C": 0.919, "Molière": 0.999}, "formulas'_errors_in_%_of_r²SCAN's_distance": {"ZBL": 10.0, "Kr–C": 11.1, "Molière": 20.8}, "of_the_methods_but_Hartree–Fock": {"spread_in_%_of_r²SCAN's_distance": 0.7, "against_ZBL": "all stop the atoms closer together"}}, {"energy_eV": 300, "distance_Å": {"r²SCAN": 0.643, "LDA": 0.64, "PBE0": 0.643, "ωB97M-V": 0.643, "Hartree–Fock": 0.646, "MP2": 0.643, "CCSD(T)": 0.643, "ZBL": 0.661, "Kr–C": 0.669, "Molière": 0.725}, "formulas'_errors_in_%_of_r²SCAN's_distance": {"ZBL": 2.8, "Kr–C": 4.0, "Molière": 12.8}, "of_the_methods_but_Hartree–Fock": {"spread_in_%_of_r²SCAN's_distance": 0.4, "against_ZBL": "all stop the atoms closer together"}}, {"energy_eV": 1000, "distance_Å": {"r²SCAN": 0.4371, "LDA": 0.436, "PBE0": 0.4369, "ωB97M-V": 0.437, "Hartree–Fock": 0.438, "MP2": 0.437, "CCSD(T)": 0.4371, "ZBL": 0.4395, "Kr–C": 0.4451, "Molière": 0.4659}, "formulas'_errors_in_%_of_r²SCAN's_distance": {"ZBL": 0.6, "Kr–C": 1.8, "Molière": 6.6}, "of_the_methods_but_Hartree–Fock": {"spread_in_%_of_r²SCAN's_distance": 0.3, "against_ZBL": "all stop the atoms closer together"}}, {"energy_eV": 3000, "distance_Å": {"r²SCAN": 0.2853, "LDA": 0.285, "PBE0": 0.2853, "ωB97M-V": 0.2853, "Hartree–Fock": 0.2856, "ZBL": 0.284, "Kr–C": 0.2856, "Molière": 0.2858}, "formulas'_errors_in_%_of_r²SCAN's_distance": {"ZBL": -0.4, "Kr–C": 0.1, "Molière": 0.2}, "of_the_methods_but_Hartree–Fock": {"spread_in_%_of_r²SCAN's_distance": 0.1, "against_ZBL": "all stop the atoms farther apart"}}]}, "momentum_transfer_cross_section": {"about": "The classical scattering integral of 1 − cos θ over the impact area, at that energy in the centre-of-mass frame, by our own quadrature. A calculated curve counts only where it's positive, so the pair's attraction is left out. The nuclear stopping is the energy that the moving atom loses to one at rest, integrated over the impact area, and so is that area times half its loss in a head-on collision. It's for the elements' mean masses, and leaves out electronic stopping.", "values": [{"energy_eV": 100, "area_Å²": {"r²SCAN": 2.49, "LDA": 2.45, "PBE0": 2.48, "ωB97M-V": 2.48, "Hartree–Fock": 2.52, "MP2": 2.49, "CCSD(T)": 2.49, "ZBL": 3.15, "Kr–C": 3.22, "Molière": 3.77}, "formulas'_errors_in_%_of_r²SCAN's_area": {"ZBL": 26.4, "Kr–C": 29.1, "Molière": 51.2}, "nuclear_stopping": {"O on Mo": {"energy_in_the_laboratory_eV": 117, "eV_Å²": {"r²SCAN": 71.2, "ZBL": 90.0}}, "Mo on O": {"energy_in_the_laboratory_eV": 700, "eV_Å²": {"r²SCAN": 427.0, "ZBL": 540.0}}}}, {"energy_eV": 300, "area_Å²": {"r²SCAN": 1.57, "LDA": 1.55, "PBE0": 1.57, "ωB97M-V": 1.57, "Hartree–Fock": 1.58, "MP2": 1.56, "CCSD(T)": 1.57, "ZBL": 1.73, "Kr–C": 1.77, "Molière": 2.1}, "formulas'_errors_in_%_of_r²SCAN's_area": {"ZBL": 10.1, "Kr–C": 12.8, "Molière": 33.8}, "nuclear_stopping": {"O on Mo": {"energy_in_the_laboratory_eV": 350, "eV_Å²": {"r²SCAN": 134.0, "ZBL": 148.0}}, "Mo on O": {"energy_in_the_laboratory_eV": 2099, "eV_Å²": {"r²SCAN": 806.0, "ZBL": 887.0}}}}, {"energy_eV": 1000, "area_Å²": {"r²SCAN": 0.797, "LDA": 0.792, "PBE0": 0.796, "ωB97M-V": 0.797, "Hartree–Fock": 0.8, "MP2": 0.796, "CCSD(T)": 0.797, "ZBL": 0.804, "Kr–C": 0.825, "Molière": 0.94}, "formulas'_errors_in_%_of_r²SCAN's_area": {"ZBL": 0.9, "Kr–C": 3.6, "Molière": 18.0}, "nuclear_stopping": {"O on Mo": {"energy_in_the_laboratory_eV": 1167, "eV_Å²": {"r²SCAN": 228.0, "ZBL": 230.0}}, "Mo on O": {"energy_in_the_laboratory_eV": 6997, "eV_Å²": {"r²SCAN": 1370.0, "ZBL": 1380.0}}}}, {"energy_eV": 3000, "area_Å²": {"r²SCAN": 0.359, "LDA": 0.358, "PBE0": 0.359, "ωB97M-V": 0.359, "Hartree–Fock": 0.36, "ZBL": 0.357, "Kr–C": 0.365, "Molière": 0.383}, "formulas'_errors_in_%_of_r²SCAN's_area": {"ZBL": -0.4, "Kr–C": 1.6, "Molière": 6.7}, "nuclear_stopping": {"O on Mo": {"energy_in_the_laboratory_eV": 3500, "eV_Å²": {"r²SCAN": 308.0, "ZBL": 306.0}}, "Mo on O": {"energy_in_the_laboratory_eV": 20992, "eV_Å²": {"r²SCAN": 1850.0, "ZBL": 1840.0}}}}]}, "electronic_states": {"about": "In r²SCAN. The screening is the energy as a share of the bare nuclei's repulsion. The spin is the excess of electrons with one spin over those with the other, or 2S. Where S² is well over S(S + 1), the determinant mixes several spin states, and its spin needn't be the true ground state's. Other methods' spins are given where their lowest configuration's differs. A dipole is positive if the second atom's end is. The next configuration's energy is over the lowest's, and is given only where one that was run lies within 1 eV. It has to differ in its numbers of σ, π, δ or φ electrons, or of doubly filled orbitals.", "values": [{"distance_Å": 0.15, "screening": 0.341, "electrons": "21 σ, 21 π, 8 δ", "spin": 2, "S²": 2.0, "highest_filled_level_eV": -3.58, "dipole_D": 0.07, "spin_in_other_methods": {"LDA": 0, "PBE0": 0, "ωB97M-V": 0}, "next_configuration_eV": 0.09, "starts_tried": 11}, {"distance_Å": 0.2, "screening": 0.267, "electrons": "22 σ, 20 π, 8 δ", "spin": 0, "S²": 0.0, "highest_filled_level_eV": -5.46, "dipole_D": 2.11, "starts_tried": 6}, {"distance_Å": 0.25, "screening": 0.21, "electrons": "22 σ, 20 π, 8 δ", "spin": 0, "S²": 0.0, "highest_filled_level_eV": -5.52, "dipole_D": 2.48, "starts_tried": 6}, {"distance_Å": 0.3, "screening": 0.165, "electrons": "22 σ, 20 π, 8 δ", "spin": 0, "S²": 0.0, "highest_filled_level_eV": -5.53, "dipole_D": 2.71, "starts_tried": 5}, {"distance_Å": 0.35, "screening": 0.131, "electrons": "22 σ, 20 π, 8 δ", "spin": 0, "S²": 0.0, "highest_filled_level_eV": -5.25, "dipole_D": 2.74, "starts_tried": 5}, {"distance_Å": 0.4, "screening": 0.105, "electrons": "22 σ, 20 π, 8 δ", "spin": 0, "S²": 0.0, "highest_filled_level_eV": -4.89, "dipole_D": 2.48, "starts_tried": 6}, {"distance_Å": 0.45, "screening": 0.0858, "electrons": "22 σ, 20 π, 8 δ", "spin": 0, "S²": 0.0, "highest_filled_level_eV": -4.59, "dipole_D": 1.97, "starts_tried": 8}, {"distance_Å": 0.5, "screening": 0.0709, "electrons": "22 σ, 20 π, 8 δ", "spin": 0, "S²": 0.0, "highest_filled_level_eV": -4.35, "dipole_D": 1.35, "starts_tried": 9}, {"distance_Å": 0.6, "screening": 0.0479, "electrons": "22 σ, 20 π, 8 δ", "spin": 0, "S²": 0.0, "highest_filled_level_eV": -3.82, "dipole_D": 0.73, "starts_tried": 14}, {"distance_Å": 0.7, "screening": 0.0309, "electrons": "22 σ, 20 π, 8 δ", "spin": 0, "S²": 0.0, "highest_filled_level_eV": -2.27, "dipole_D": -0.49, "spin_in_other_methods": {"Hartree–Fock": 2}, "next_configuration_eV": 0.7, "starts_tried": 14}, {"distance_Å": 0.8, "screening": 0.0194, "electrons": "23 σ, 20 π, 7 δ", "spin": 2, "S²": 2.0, "highest_filled_level_eV": -3.07, "dipole_D": -3.83, "spin_in_other_methods": {"LDA": 0, "ωB97M-V": 0, "MP2": 0}, "next_configuration_eV": 0.17, "starts_tried": 17}, {"distance_Å": 0.9, "screening": 0.012, "electrons": "23 σ, 20 π, 7 δ", "spin": 2, "S²": 2.0, "highest_filled_level_eV": -3.26, "dipole_D": -3.41, "next_configuration_eV": 0.71, "starts_tried": 20}, {"distance_Å": 1.0, "screening": 0.00714, "electrons": "23 σ, 20 π, 7 δ", "spin": 2, "S²": 2.0, "highest_filled_level_eV": -3.39, "dipole_D": -2.75, "starts_tried": 19}, {"distance_Å": 1.1, "screening": 0.00396, "electrons": "23 σ, 20 π, 7 δ", "spin": 2, "S²": 2.0, "highest_filled_level_eV": -3.22, "dipole_D": -1.9, "next_configuration_eV": 0.86, "starts_tried": 21}, {"distance_Å": 1.2, "screening": 0.00178, "electrons": "23 σ, 20 π, 7 δ", "spin": 2, "S²": 2.0, "highest_filled_level_eV": -3.18, "dipole_D": -0.96, "next_configuration_eV": 0.54, "starts_tried": 38}, {"distance_Å": 1.3, "screening": 0.000299, "electrons": "23 σ, 20 π, 7 δ", "spin": 2, "S²": 2.01, "highest_filled_level_eV": -3.48, "dipole_D": -0.24, "next_configuration_eV": 0.29, "starts_tried": 41}, {"distance_Å": 1.4, "screening": -0.000679, "electrons": "23 σ, 20 π, 7 δ", "spin": 2, "S²": 2.01, "highest_filled_level_eV": -3.71, "dipole_D": 0.55, "spin_in_other_methods": {"Hartree–Fock": 4}, "next_configuration_eV": 0.29, "starts_tried": 39}, {"distance_Å": 1.5, "screening": -0.00129, "electrons": "23 σ, 21 π, 6 δ", "spin": 4, "S²": 6.02, "highest_filled_level_eV": -3.61, "dipole_D": 1.33, "spin_in_other_methods": {"LDA": 2, "PBE0": 2, "ωB97M-V": 2, "MP2": 2, "CCSD(T)": 2}, "next_configuration_eV": 0.07, "starts_tried": 36}]}, "convergence_with_the_basis": [{"distance_Å": 0.3, "r²SCAN_eV": {"double_zeta": 2669.7, "triple_zeta": 2659.0, "quadruple_zeta": 2657.9}, "triple_over_quadruple_in_%": 0.0}, {"distance_Å": 0.6, "r²SCAN_eV": {"double_zeta": 390.4, "triple_zeta": 386.2, "quadruple_zeta": 385.3}, "triple_over_quadruple_in_%": 0.2}, {"distance_Å": 1.0, "r²SCAN_eV": {"double_zeta": 35.34, "triple_zeta": 34.56, "quadruple_zeta": 34.36}, "triple_over_quadruple_in_%": 0.6}, {"distance_Å": 1.3, "r²SCAN_eV": {"double_zeta": 1.332, "triple_zeta": 1.112, "quadruple_zeta": 1.057}, "triple_over_quadruple_in_%": 5.2}], "against_VASP": {"about": "How close VASP's PAW files can come. These are other runs than those above: r²SCAN without spin and with Fermi smearing of 0.3 eV, for the pair and its atoms, so that both codes treat spin and occupations alike. The values are free energies. VASP had its PBE-made files, a cubic box of 11 Å and the stated cutoff. Its error is against PySCF with all electrons, and includes those of its frozen cores, its overlapping spheres, its cutoff and its box, and that of PySCF's basis. The box's reached 3.5% in tests with Cs, at 3 eV. VASP's error is given as a percentage only where the all-electron repulsion is over 3 eV. A null is a run that didn't converge or finish, as VASP's may not where its spheres overlap far.", "values": [{"distance_Å": 0.7, "all_electrons_eV": 208.0, "VASP_eV": {"O and Mo at 400 eV": 157.5, "O and Mo_pv at 400 eV": 243.5, "O_h_GW and Mo_sv_GW at 900 eV": 219.0}, "error_in_%": {"O and Mo at 400 eV": -24.3, "O and Mo_pv at 400 eV": 17.1, "O_h_GW and Mo_sv_GW at 900 eV": 5.3}}, {"distance_Å": 0.8, "all_electrons_eV": 111.6, "VASP_eV": {"O and Mo at 400 eV": 99.21, "O and Mo_pv at 400 eV": 146.3, "O_h_GW and Mo_sv_GW at 900 eV": 117.6}, "error_in_%": {"O and Mo at 400 eV": -11.1, "O and Mo_pv at 400 eV": 31.2, "O_h_GW and Mo_sv_GW at 900 eV": 5.4}}, {"distance_Å": 0.9, "all_electrons_eV": 58.67, "VASP_eV": {"O and Mo at 400 eV": 60.97, "O and Mo_pv at 400 eV": 84.26, "O_h_GW and Mo_sv_GW at 900 eV": 61.19}, "error_in_%": {"O and Mo at 400 eV": 3.9, "O and Mo_pv at 400 eV": 43.6, "O_h_GW and Mo_sv_GW at 900 eV": 4.3}}, {"distance_Å": 1.0, "all_electrons_eV": 29.11, "VASP_eV": {"O and Mo at 400 eV": 35.61, "O and Mo_pv at 400 eV": 44.87, "O_h_GW and Mo_sv_GW at 900 eV": 30.15}, "error_in_%": {"O and Mo at 400 eV": 22.3, "O and Mo_pv at 400 eV": 54.1, "O_h_GW and Mo_sv_GW at 900 eV": 3.6}}, {"distance_Å": 1.1, "all_electrons_eV": 12.01, "VASP_eV": {"O and Mo at 400 eV": 18.4, "O and Mo_pv at 400 eV": 19.91, "O_h_GW and Mo_sv_GW at 900 eV": 12.43}, "error_in_%": {"O and Mo at 400 eV": 53.2, "O and Mo_pv at 400 eV": 65.9, "O_h_GW and Mo_sv_GW at 900 eV": 3.6}}, {"distance_Å": 1.2, "all_electrons_eV": 1.815, "VASP_eV": {"O and Mo at 400 eV": 6.526, "O and Mo_pv at 400 eV": 4.869, "O_h_GW and Mo_sv_GW at 900 eV": 1.981}}, {"distance_Å": 1.3, "all_electrons_eV": -4.242, "VASP_eV": {"O and Mo at 400 eV": -1.38, "O and Mo_pv at 400 eV": -3.43, "O_h_GW and Mo_sv_GW at 900 eV": -4.179}}, {"distance_Å": 1.4, "all_electrons_eV": -7.665, "VASP_eV": {"O and Mo at 400 eV": -6.147, "O and Mo_pv at 400 eV": -7.58, "O_h_GW and Mo_sv_GW at 900 eV": -7.643}}, {"distance_Å": 1.5, "all_electrons_eV": -9.37, "VASP_eV": {"O and Mo at 400 eV": -8.588, "O and Mo_pv at 400 eV": -9.404, "O_h_GW and Mo_sv_GW at 900 eV": -9.363}}, {"distance_Å": 1.6, "all_electrons_eV": -9.973, "VASP_eV": {"O and Mo at 400 eV": -9.535, "O and Mo_pv at 400 eV": -9.983, "O_h_GW and Mo_sv_GW at 900 eV": -9.968}}, {"distance_Å": 1.8, "all_electrons_eV": -9.439, "VASP_eV": {"O and Mo at 400 eV": -9.262, "O and Mo_pv at 400 eV": -9.425, "O_h_GW and Mo_sv_GW at 900 eV": -9.437}}, {"distance_Å": 2.0, "all_electrons_eV": -8.02, "VASP_eV": {"O and Mo at 400 eV": -7.939, "O and Mo_pv at 400 eV": -8.013, "O_h_GW and Mo_sv_GW at 900 eV": -8.019}}]}, "run_times": ["a free atom's levels in PySCF, in r²SCAN and then Hartree–Fock, to choose its frozen core, 2 runs (1 atoms): 2 to 10 s each on 16 vCPUs (AMD EPYC).", "all-electron runs of a free atom in PySCF: a search of its configurations in r²SCAN, and then LDA, PBE0, ωB97M-V, Hartree–Fock, MP2 and CCSD(T), 2 runs (1 atoms): 7 to 226 s each on 16 vCPUs (AMD EPYC).", "all-electron runs of the pair at each distance in PySCF: a search of its configurations in r²SCAN, and then LDA, PBE0, ωB97M-V, Hartree–Fock, MP2 and CCSD(T) (2 atoms): 3,178 s on 32 vCPUs (Intel Xeon).", "a search of the pair's configurations, in all-electron Hartree–Fock in PySCF (2 atoms): 596 s on 16 vCPUs (AMD EPYC).", "all-electron runs of a free atom in PySCF, from each high-spin filling of its s and d orbitals: r²SCAN, LDA, PBE0, ωB97M-V, Hartree–Fock, MP2 and CCSD(T) (1 atoms): 265 s on 16 vCPUs (Intel Xeon).", "all-electron r²SCAN single points without spin in PySCF, of the pair and its atoms (2 atoms): 98 s on 16 vCPUs (AMD EPYC)."]}